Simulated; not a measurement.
{"material": "amorphous Al₀.₅Ca₀.₅O₀.₉₁N₀.₂₃ on Si₃Ge", "family": "amorphous insulators on silicon, germanium and other cubic channels", "design": {"channel": "Si3Ge", "host": "Ca", "guest": "Al", "share": 0.5, "nitrogen": 0.2}, "what": "one periodic stack of amorphous Al₀.₅Ca₀.₅O₀.₉₁N₀.₂₃ and Si₃Ge(001), with two interfaces", "formula": "Al32Ca32Ge24N18O69Si64", "method": "A stack is periodic, with two abrupt interfaces on Si₃Ge(001), and has no native oxide, interlayer, hydrogen or fixed charge. The insulator has just enough extra anions to take the electrons of the faces' cut bonds. The channel is an unstrained, ordered cell of eight atoms, and not a random alloy. The insulator was melted and quenched between the faces by the learned potential PET-MAD, with every mass set to 25 u, under restraints that keep the channel whole, its back bonds free of anions, the anions apart and the film unpolarised. Then r²SCAN relaxed it for up to about eight steps at one k-point, with the channel's inner planes held, and lined up the two sides by the potentials at their atoms. The insulator's edges are medians over 6 cells of the glass alone, which PET-MAD quenched and r²SCAN relaxed. They are from PBE0 with 1/ε∞ of exact exchange, in one snapshot of PET-MAD's zero-point and 300 K vibrations. The channel's edges are HSE06's at r²SCAN's lattice, with the valence edge raised as spin–orbit coupling raises r²SCAN's. The code is our DFT code, but for the channel's lattice and spin–orbit shift and the glass's ε∞, which are VASP's.", "check_against_measurements": {"summary": "This method failed its check, against internal photoemission from one group on 12 channels and photoemission from seven groups on silicon. Between channels, a change in the insulator's conduction edge over the channel's valence edge was 0.68 eV off (root mean square), where 0.5 was allowed and predicting no change gives 0.70. A change of insulator was 0.69 eV off for electrons, against 0.64, and 0.87 for holes, against 0.92. Without silica, both were about twice as far off as predicting no change. Against internal photoemission, the conduction edges of insulators other than silica lay 0.5 eV too low on silicon, on average, and 0.5 eV too high on germanium. Barriers for holes were 0.7 eV too high on average, and Al₂O₃'s and HfO₂'s on silicon 0.9 to 2.3 eV too high. Nine of the alloy channels weren't compared, SiGe among them. The channel's gap, which the barrier for electrons subtracts, is unchecked, as are the density, the permittivity and the bonds.", "properties": {}}, "caveats": ["The potential feels no long-range field, and it sets where the ions near the interface end up, and so the interface's dipole. Melting eight pairs again in r²SCAN moved their mean barriers by up to 0.7 eV, and the standard errors leave that out.", "A stack has a gap if r²SCAN gives it over 0.3 eV at its one k-point. The others are averaged in, and the mean is unsound if they are the majority.", "By our own rule, a cell is partly crystallised if its cations' strongest Bragg peak is over half a perfect crystal's. Glassy ones have 0.15 to 0.4 of it, and some lie between.", "The hybrid's gaps of these glasses can miss those of real films by about 2 eV either way. Silica's is 9.9 eV against a measured 8.9 (Afanas'ev and Stesmans, 2000)."], "against_photoemission": "This very pair wasn't compared. In the check's Al₂O₃ on Si, the insulator's conduction edge over the channel's valence edge is 1.37 eV below the median of 4 series of measurements (whose values span 0.6 eV), and the barrier for holes is 1.87 eV above the median of 6 series of measurements (whose values span 1.0 eV). In the check's Al₂Hf₂O₇ on Si, the insulator's conduction edge over the channel's valence edge is 0.76 eV below one group's measured value, and the barrier for holes is 1.77 eV above one group's measured value. In the check's AlLaO₃ on Si, the insulator's conduction edge over the channel's valence edge is within 0.1 eV of one group's measured value, and the barrier for holes is 0.36 eV above what follows from that group's gap of the insulator. Nitrogen moves the valence edge, and this design may miss by another amount.", "this_stack": {"electron_barrier_ev": 0.885, "hole_barrier_ev": 2.517, "r2scan_gap_at_one_k_point_ev": 0.412}, "mean_of_all_stacks": {"electron_barrier_ev": 1.455, "hole_barrier_ev": 1.947, "percent_with_a_gap": 70.0}, "partly_crystallised": false, "strongest_bragg_peak_of_the_cations": 0.159, "mean_atom_of_the_channel_faces": {"bonds_to_insulator_anions": 1.938, "bonds_to_insulator_cations": 0.0, "bonds_along_the_face": 0.0, "share_with_under_four_bonds": 0.125}, "largest_force_left_ev_angstrom": 0.094, "quench_ps": 13.8, "structure_from_learned_potential": {"lattice_angstrom": [[10.99, 0.0, 0.0], [0.0, 10.99, 0.0], [0.0, 0.0, 33.873]], "sites_fractional": [["Si", 0.0646, 0.0449, 0.4129], ["Si", 0.2598, 0.2613, 0.3959], ["Si", 0.9761, 0.4965, 0.4025], ["Si", 0.2756, 0.7656, 0.4036], ["Si", 0.4564, 0.9983, 0.4086], ["Si", 0.7876, 0.2691, 0.4054], ["Si", 0.4439, 0.4588, 0.4256], ["Si", 0.7373, 0.7466, 0.4177], ["Ge", 0.1203, 0.3862, 0.3626], ["Si", 0.3808, 0.1306, 0.3599], ["Ge", 0.1261, 0.8772, 0.3669], ["Si", 0.3839, 0.6123, 0.3711], ["Ge", 0.6162, 0.3739, 0.3747], ["Si", 0.8976, 0.1257, 0.3685], ["Ge", 0.6197, 0.8804, 0.3745], ["Si", 0.8613, 0.6383, 0.3673], ["Si", 0.0018, 0.251, 0.3237], ["Ge", 0.2505, 0.0004, 0.323], ["Si", 0.9959, 0.7523, 0.3258], ["Ge", 0.2567, 0.5075, 0.3244], ["Si", 0.5079, 0.2563, 0.3246], ["Ge", 0.7538, 0.999, 0.329], ["Si", 0.5038, 0.7489, 0.3288], ["Ge", 0.7429, 0.5007, 0.3274], ["Si", 0.1236, 0.1264, 0.2839], ["Si", 0.3764, 0.3736, 0.2839], ["Si", 0.1236, 0.6264, 0.2839], ["Si", 0.3764, 0.8736, 0.2839], ["Si", 0.6236, 0.1264, 0.2839], ["Si", 0.8764, 0.3736, 0.2839], ["Si", 0.6236, 0.6264, 0.2839], ["Si", 0.8764, 0.8736, 0.2839], ["Si", 0.9986, 0.0014, 0.2442], ["Si", 0.2514, 0.2486, 0.2442], ["Si", 0.9986, 0.5014, 0.2442], ["Si", 0.2514, 0.7486, 0.2442], ["Si", 0.4986, 0.0014, 0.2442], ["Si", 0.7514, 0.2486, 0.2442], ["Si", 0.4986, 0.5014, 0.2442], ["Si", 0.7514, 0.7486, 0.2442], ["Ge", 0.1236, 0.3736, 0.2037], ["Si", 0.3764, 0.1264, 0.2037], ["Ge", 0.1236, 0.8736, 0.2037], ["Si", 0.3764, 0.6264, 0.2037], ["Ge", 0.6236, 0.3736, 0.2037], ["Si", 0.8764, 0.1264, 0.2037], ["Ge", 0.6236, 0.8736, 0.2037], ["Si", 0.8764, 0.6264, 0.2037], ["Si", 0.9986, 0.2486, 0.1622], ["Ge", 0.2514, 0.0014, 0.1622], ["Si", 0.9986, 0.7486, 0.1622], ["Ge", 0.2514, 0.5014, 0.1622], ["Si", 0.4986, 0.2486, 0.1622], ["Ge", 0.7514, 0.0014, 0.1622], ["Si", 0.4986, 0.7486, 0.1622], ["Ge", 0.7514, 0.5014, 0.1622], ["Si", 0.1236, 0.1264, 0.1217], ["Si", 0.3764, 0.3736, 0.1217], ["Si", 0.1236, 0.6264, 0.1217], ["Si", 0.3764, 0.8736, 0.1217], ["Si", 0.6236, 0.1264, 0.1217], ["Si", 0.8764, 0.3736, 0.1217], ["Si", 0.6236, 0.6264, 0.1217], ["Si", 0.8764, 0.8736, 0.1217], ["Si", 0.9973, 0.9993, 0.0815], ["Si", 0.2535, 0.245, 0.0806], ["Si", 0.0068, 0.4967, 0.0815], ["Si", 0.2502, 0.7518, 0.0801], ["Si", 0.4971, 0.0015, 0.0802], ["Si", 0.7541, 0.2479, 0.0823], ["Si", 0.5016, 0.4998, 0.0834], ["Si", 0.7571, 0.7533, 0.0809], ["Ge", 0.1277, 0.3682, 0.0379], ["Si", 0.3735, 0.1244, 0.0372], ["Ge", 0.1262, 0.8828, 0.0392], ["Si", 0.3863, 0.6278, 0.0426], ["Ge", 0.6236, 0.3701, 0.0431], ["Si", 0.8739, 0.1241, 0.0409], ["Ge", 0.635, 0.8873, 0.0398], ["Si", 0.8998, 0.6358, 0.0427], ["Si", 0.0091, 0.2237, 0.9986], ["Ge", 0.2244, 0.0227, 0.99], ["Si", 0.0263, 0.7464, 0.9956], ["Ge", 0.3051, 0.466, 0.0025], ["Si", 0.4987, 0.2537, 0.999], ["Ge", 0.7154, 0.0544, 0.9925], ["Si", 0.5334, 0.7335, 0.0051], ["Ge", 0.751, 0.5207, 0.0085], ["N", 0.7802, 0.402, 0.8873], ["N", 0.4581, 0.511, 0.4746], ["O", 0.1483, 0.8258, 0.8109], ["N", 0.3244, 0.2065, 0.6205], ["O", 0.8421, 0.6521, 0.873], ["O", 0.7571, 0.6504, 0.6015], ["O", 0.9658, 0.5945, 0.6608], ["O", 0.8011, 0.5036, 0.9578], ["Ca", 0.9325, 0.1877, 0.8577], ["O", 0.8252, 0.8303, 0.445], ["Al", 0.3889, 0.2806, 0.8577], ["Al", 0.9093, 0.5067, 0.8703], ["O", 0.6853, 0.6524, 0.6834], ["Ca", 0.9841, 0.9815, 0.9344], ["Ca", 0.941, 0.4363, 0.7721], ["Ca", 0.9092, 0.4013, 0.4856], ["O", 0.1795, 0.6086, 0.5397], ["O", 0.4353, 0.9655, 0.5523], ["Al", 0.4792, 0.1413, 0.7764], ["Al", 0.6834, 0.1919, 0.5431], ["Al", 0.7669, 0.8187, 0.7711], ["N", 0.0231, 0.3967, 0.8986], ["Ca", 0.7875, 0.4854, 0.6694], ["O", 0.6625, 0.8527, 0.5602], ["O", 0.9116, 0.742, 0.7639], ["O", 0.1127, 0.7875, 0.8879], ["O", 0.1162, 0.1977, 0.7059], ["O", 0.2631, 0.388, 0.862], ["Al", 0.4755, 0.7771, 0.9159], ["N", 0.7479, 0.147, 0.6815], ["O", 0.3093, 0.3165, 0.7253], ["Al", 0.6638, 0.2629, 0.7073], ["Al", 0.1724, 0.8247, 0.6607], ["Ca", 0.1145, 0.7861, 0.7475], ["Ca", 0.9992, 0.2081, 0.5628], ["Al", 0.8826, 0.3841, 0.9309], ["O", 0.0152, 0.0071, 0.8674], ["N", 0.6012, 0.1671, 0.9741], ["Ca", 0.7725, 0.7124, 0.9344], ["Ca", 0.7571, 0.4571, 0.5649], ["O", 0.3673, 0.1754, 0.8988], ["O", 0.1657, 0.1616, 0.4201], ["O", 0.7533, 0.2134, 0.4486], ["O", 0.3716, 0.042, 0.7479], ["O", 0.6667, 0.6477, 0.4453], ["O", 0.9308, 0.0095, 0.533], ["Al", 0.1796, 0.7554, 0.5589], ["Ca", 0.8772, 0.7738, 0.6954], ["O", 0.5414, 0.7344, 0.6191], ["O", 0.5595, 0.0196, 0.7979], ["Al", 0.4856, 0.4547, 0.5335], ["N", 0.2454, 0.9459, 0.9416], ["N", 0.5104, 0.5169, 0.7458], ["Ca", 0.2715, 0.0394, 0.5819], ["Ca", 0.5431, 0.9505, 0.6141], ["Ca", 0.2554, 0.6438, 0.8503], ["O", 0.7728, 0.006, 0.9453], ["O", 0.1632, 0.1082, 0.5314], ["O", 0.9426, 0.5174, 0.5462], ["O", 0.2035, 0.4336, 0.6566], ["Ca", 0.2258, 0.223, 0.4826], ["Al", 0.2093, 0.7808, 0.9305], ["O", 0.081, 0.4628, 0.722], ["N", 0.5934, 0.5837, 0.5373], ["O", 0.7106, 0.4319, 0.81], ["Al", 0.7008, 0.0351, 0.8186], ["O", 0.7551, 0.9149, 0.7305], ["N", 0.7545, 0.889, 0.6472], ["Ca", 0.3386, 0.8859, 0.4817], ["O", 0.5707, 0.3098, 0.534], ["O", 0.1119, 0.3809, 0.5012], ["N", 0.7254, 0.163, 0.8489], ["O", 0.79, 0.9063, 0.8148], ["N", 0.3382, 0.3417, 0.4324], ["Ca", 0.3151, 0.133, 0.6819], ["O", 0.9289, 0.8062, 0.9659], ["Ca", 0.2064, 0.1935, 0.7754], ["Al", 0.1103, 0.5561, 0.6787], ["Al", 0.6228, 0.7006, 0.5729], ["O", 0.7615, 0.3878, 0.7287], ["O", 0.589, 0.6698, 0.9038], ["Al", 0.4162, 0.9209, 0.7132], ["O", 0.1607, 0.8572, 0.5204], ["O", 0.1238, 0.3729, 0.5828], ["O", 0.4842, 0.9302, 0.8968], ["Al", 0.0961, 0.4717, 0.5442], ["Ca", 0.5178, 0.2935, 0.6127], ["N", 0.4113, 0.3657, 0.9744], ["Ca", 0.6488, 0.6205, 0.8427], ["O", 0.1972, 0.6853, 0.6887], ["Ca", 0.9688, 0.0775, 0.6801], ["N", 0.5643, 0.2626, 0.7523], ["N", 0.0415, 0.9928, 0.4585], ["O", 0.5304, 0.3529, 0.8684], ["O", 0.279, 0.9829, 0.855], ["Ca", 0.4772, 0.6378, 0.6832], ["O", 0.4797, 0.7986, 0.967], ["O", 0.6357, 0.6317, 0.9894], ["O", 0.6503, 0.0648, 0.5122], ["O", 0.4374, 0.7797, 0.7362], ["O", 0.5416, 0.3454, 0.6795], ["Ca", 0.8236, 0.0216, 0.4728], ["Al", 0.1389, 0.9141, 0.8556], ["Al", 0.7744, 0.1958, 0.6296], ["O", 0.1423, 0.6965, 0.9702], ["O", 0.3789, 0.209, 0.8113], ["Al", 0.4572, 0.3714, 0.7248], ["Al", 0.3427, 0.0141, 0.9013], ["Al", 0.6955, 0.9857, 0.6881], ["O", 0.6687, 0.132, 0.5928], ["O", 0.6513, 0.715, 0.7829], ["Al", 0.5676, 0.9275, 0.5255], ["N", 0.3637, 0.8819, 0.4144], ["Ca", 0.9636, 0.6527, 0.5991], ["Al", 0.2625, 0.3559, 0.6073], ["Al", 0.5645, 0.6479, 0.486], ["O", 0.9168, 0.1315, 0.6175], ["O", 0.4548, 0.0643, 0.4526], ["O", 0.0198, 0.5537, 0.4448], ["O", 0.3336, 0.7081, 0.9074], ["O", 0.5331, 0.9832, 0.6843], ["Ca", 0.0219, 0.7713, 0.4498], ["Ca", 0.9494, 0.7695, 0.8328], ["Ca", 0.2208, 0.2986, 0.9317], ["O", 0.2241, 0.7221, 0.4474], ["O", 0.2998, 0.9179, 0.6759], ["N", 0.1395, 0.802, 0.6072], ["O", 0.3873, 0.4258, 0.5761], ["Al", 0.5016, 0.668, 0.7696], ["O", 0.7442, 0.3517, 0.6216], ["O", 0.0509, 0.8869, 0.6905], ["O", 0.4249, 0.6869, 0.8154], ["Al", 0.171, 0.3459, 0.7008], ["O", 0.9103, 0.2814, 0.9683], ["Al", 0.6836, 0.326, 0.8508], ["Al", 0.0723, 0.9905, 0.5113], ["Al", 0.1058, 0.3939, 0.8508], ["Ca", 0.5831, 0.4654, 0.9269], ["Ca", 0.2229, 0.5319, 0.4687], ["Ca", 0.4006, 0.8937, 0.8109], ["Ca", 0.8299, 0.9585, 0.5866], ["Al", 0.6403, 0.418, 0.7642], ["O", 0.0587, 0.2888, 0.8132], ["Ca", 0.6161, 0.0931, 0.9091], ["O", 0.8193, 0.2734, 0.5343], ["N", 0.1109, 0.1398, 0.9724], ["O", 0.8828, 0.3836, 0.418], ["O", 0.0251, 0.5282, 0.8309], ["Al", 0.6903, 0.7399, 0.6412], ["O", 0.5249, 0.8053, 0.4935], ["Ca", 0.5569, 0.2284, 0.4663]]}, "structure_after_r2scan": {"lattice_angstrom": [[10.99, 0.0, 0.0], [0.0, 10.99, 0.0], [0.0, 0.0, 33.873]], "sites_fractional": [["Si", 0.0531, 0.0408, 0.4108], ["Si", 0.2497, 0.2569, 0.3944], ["Si", 0.9657, 0.4951, 0.4017], ["Si", 0.2654, 0.7619, 0.4018], ["Si", 0.4487, 0.9923, 0.4068], ["Si", 0.7776, 0.2668, 0.4038], ["Si", 0.4322, 0.4536, 0.4241], ["Si", 0.7277, 0.743, 0.417], ["Ge", 0.1127, 0.3863, 0.3625], ["Si", 0.3746, 0.1289, 0.3592], ["Ge", 0.1176, 0.8754, 0.3658], ["Si", 0.3764, 0.6085, 0.3712], ["Ge", 0.6069, 0.3702, 0.3744], ["Si", 0.8915, 0.1257, 0.3677], ["Ge", 0.6134, 0.8789, 0.3741], ["Si", 0.8542, 0.638, 0.3668], ["Si", 0.9987, 0.2492, 0.3231], ["Ge", 0.247, 0.997, 0.3225], ["Si", 0.9913, 0.7488, 0.325], ["Ge", 0.2531, 0.5044, 0.3238], ["Si", 0.5034, 0.2524, 0.3238], ["Ge", 0.7512, 0.9971, 0.3285], ["Si", 0.4997, 0.7454, 0.3284], ["Ge", 0.7394, 0.4974, 0.327], ["Si", 0.1236, 0.1264, 0.2839], ["Si", 0.3764, 0.3736, 0.2839], ["Si", 0.1236, 0.6264, 0.2839], ["Si", 0.3764, 0.8736, 0.2839], ["Si", 0.6236, 0.1264, 0.2839], ["Si", 0.8764, 0.3736, 0.2839], ["Si", 0.6236, 0.6264, 0.2839], ["Si", 0.8764, 0.8736, 0.2839], ["Si", 0.9986, 0.0014, 0.2442], ["Si", 0.2514, 0.2486, 0.2442], ["Si", 0.9986, 0.5014, 0.2442], ["Si", 0.2514, 0.7486, 0.2442], ["Si", 0.4986, 0.0014, 0.2442], ["Si", 0.7514, 0.2486, 0.2442], ["Si", 0.4986, 0.5014, 0.2442], ["Si", 0.7514, 0.7486, 0.2442], ["Ge", 0.1236, 0.3736, 0.2037], ["Si", 0.3764, 0.1264, 0.2037], ["Ge", 0.1236, 0.8736, 0.2037], ["Si", 0.3764, 0.6264, 0.2037], ["Ge", 0.6236, 0.3736, 0.2037], ["Si", 0.8764, 0.1264, 0.2037], ["Ge", 0.6236, 0.8736, 0.2037], ["Si", 0.8764, 0.6264, 0.2037], ["Si", 0.9986, 0.2486, 0.1622], ["Ge", 0.2514, 0.0014, 0.1622], ["Si", 0.9986, 0.7486, 0.1622], ["Ge", 0.2514, 0.5014, 0.1622], ["Si", 0.4986, 0.2486, 0.1622], ["Ge", 0.7514, 0.0014, 0.1622], ["Si", 0.4986, 0.7486, 0.1622], ["Ge", 0.7514, 0.5014, 0.1622], ["Si", 0.1236, 0.1264, 0.1217], ["Si", 0.3764, 0.3736, 0.1217], ["Si", 0.1236, 0.6264, 0.1217], ["Si", 0.3764, 0.8736, 0.1217], ["Si", 0.6236, 0.1264, 0.1217], ["Si", 0.8764, 0.3736, 0.1217], ["Si", 0.6236, 0.6264, 0.1217], ["Si", 0.8764, 0.8736, 0.1217], ["Si", 0.9971, 0.9973, 0.0812], ["Si", 0.2537, 0.2434, 0.0798], ["Si", 0.0064, 0.4965, 0.0813], ["Si", 0.25, 0.7505, 0.0801], ["Si", 0.4977, 0.9997, 0.0802], ["Si", 0.7532, 0.2483, 0.0823], ["Si", 0.5028, 0.4981, 0.0832], ["Si", 0.758, 0.7533, 0.0804], ["Ge", 0.1226, 0.3659, 0.0369], ["Si", 0.3719, 0.1184, 0.0368], ["Ge", 0.1221, 0.8763, 0.0382], ["Si", 0.3876, 0.6285, 0.0421], ["Ge", 0.621, 0.3667, 0.0422], ["Si", 0.8719, 0.1229, 0.0413], ["Ge", 0.6352, 0.8866, 0.0391], ["Si", 0.897, 0.6314, 0.0416], ["Si", 0.0076, 0.2169, 0.9986], ["Ge", 0.2215, 0.0136, 0.9894], ["Si", 0.0199, 0.7401, 0.9944], ["Ge", 0.311, 0.4543, 0.0077], ["Si", 0.4949, 0.2487, 0.9991], ["Ge", 0.7139, 0.0565, 0.9919], ["Si", 0.5361, 0.7309, 0.0046], ["Ge", 0.7488, 0.5151, 0.0078], ["N", 0.7723, 0.3839, 0.8863], ["N", 0.4451, 0.5042, 0.4734], ["O", 0.1287, 0.8363, 0.8058], ["N", 0.3085, 0.1933, 0.6186], ["O", 0.834, 0.6348, 0.8706], ["O", 0.7455, 0.6436, 0.5989], ["O", 0.9549, 0.5845, 0.6582], ["O", 0.7937, 0.4909, 0.9564], ["Ca", 0.9203, 0.1715, 0.8576], ["O", 0.8144, 0.8269, 0.4448], ["Al", 0.3779, 0.2692, 0.8564], ["Al", 0.8993, 0.4892, 0.8681], ["O", 0.6774, 0.6368, 0.6811], ["Ca", 0.9786, 0.98, 0.9363], ["Ca", 0.9285, 0.4164, 0.7707], ["Ca", 0.8927, 0.3965, 0.4843], ["O", 0.1624, 0.6016, 0.5382], ["O", 0.4187, 0.9556, 0.5511], ["Al", 0.4667, 0.1255, 0.7759], ["Al", 0.6669, 0.1828, 0.542], ["Al", 0.754, 0.8024, 0.7701], ["N", 0.0148, 0.3832, 0.8963], ["Ca", 0.7827, 0.4702, 0.6695], ["O", 0.6441, 0.8446, 0.5595], ["O", 0.8982, 0.7257, 0.7622], ["O", 0.1173, 0.7676, 0.8833], ["O", 0.1015, 0.1809, 0.704], ["O", 0.2548, 0.3813, 0.8589], ["Al", 0.4724, 0.7678, 0.916], ["N", 0.7325, 0.1333, 0.6801], ["O", 0.2924, 0.3011, 0.7244], ["Al", 0.6476, 0.2486, 0.706], ["Al", 0.1609, 0.8111, 0.6591], ["Ca", 0.0998, 0.7699, 0.7456], ["Ca", 0.9824, 0.2004, 0.5615], ["Al", 0.8767, 0.3718, 0.9298], ["O", 0.0062, 0.9933, 0.869], ["N", 0.5975, 0.1664, 0.9724], ["Ca", 0.7704, 0.6984, 0.9329], ["Ca", 0.7422, 0.447, 0.5644], ["O", 0.3529, 0.1659, 0.8974], ["O", 0.1573, 0.1543, 0.4176], ["O", 0.7428, 0.2118, 0.4473], ["O", 0.3591, 0.0272, 0.7467], ["O", 0.6556, 0.6442, 0.4444], ["O", 0.9157, 0.9978, 0.5315], ["Al", 0.1677, 0.7482, 0.5572], ["Ca", 0.8648, 0.7595, 0.6942], ["O", 0.5293, 0.7212, 0.6185], ["O", 0.5449, 0.0015, 0.7969], ["Al", 0.4707, 0.4461, 0.5319], ["N", 0.2359, 0.9356, 0.9401], ["N", 0.4965, 0.5013, 0.7447], ["Ca", 0.2534, 0.028, 0.5796], ["Ca", 0.5244, 0.9368, 0.6132], ["Ca", 0.2612, 0.6139, 0.8545], ["O", 0.7705, 0.0067, 0.9447], ["O", 0.1454, 0.1023, 0.5298], ["O", 0.9272, 0.507, 0.5453], ["O", 0.1888, 0.4179, 0.6549], ["Ca", 0.2068, 0.2167, 0.4809], ["Al", 0.2026, 0.7701, 0.9291], ["O", 0.0622, 0.4467, 0.719], ["N", 0.5798, 0.5737, 0.5361], ["O", 0.6987, 0.4169, 0.8089], ["Al", 0.6856, 0.0163, 0.8185], ["O", 0.7426, 0.9002, 0.7297], ["N", 0.7429, 0.8771, 0.6461], ["Ca", 0.325, 0.8803, 0.479], ["O", 0.5551, 0.301, 0.5327], ["O", 0.0952, 0.3748, 0.4992], ["N", 0.713, 0.1479, 0.8468], ["O", 0.7755, 0.8878, 0.8144], ["N", 0.3273, 0.3355, 0.431], ["Ca", 0.301, 0.1189, 0.6805], ["O", 0.9242, 0.7995, 0.9636], ["Ca", 0.1935, 0.1727, 0.7741], ["Al", 0.0976, 0.5417, 0.6766], ["Al", 0.6081, 0.6911, 0.5715], ["O", 0.7464, 0.3723, 0.7276], ["O", 0.584, 0.659, 0.9027], ["Al", 0.4037, 0.9059, 0.7118], ["O", 0.1474, 0.8506, 0.5189], ["O", 0.1096, 0.3622, 0.5807], ["O", 0.4769, 0.9206, 0.8963], ["Al", 0.0812, 0.4629, 0.5426], ["Ca", 0.5012, 0.2822, 0.6114], ["N", 0.4023, 0.3593, 0.9743], ["Ca", 0.6404, 0.6069, 0.842], ["O", 0.1845, 0.6706, 0.6868], ["Ca", 0.9535, 0.0614, 0.6781], ["N", 0.5494, 0.2478, 0.7512], ["N", 0.029, 0.991, 0.4568], ["O", 0.5199, 0.3402, 0.8674], ["O", 0.2709, 0.9696, 0.8541], ["Ca", 0.4702, 0.6199, 0.6827], ["O", 0.484, 0.7963, 0.9662], ["O", 0.6371, 0.6288, 0.9884], ["O", 0.6359, 0.0554, 0.5113], ["O", 0.4257, 0.7641, 0.7348], ["O", 0.5233, 0.3294, 0.6786], ["Ca", 0.8099, 0.0181, 0.4715], ["Al", 0.1293, 0.9036, 0.854], ["Al", 0.7583, 0.1847, 0.6286], ["O", 0.1339, 0.6868, 0.9685], ["O", 0.3661, 0.1954, 0.8101], ["Al", 0.4409, 0.3553, 0.7244], ["Al", 0.3345, 0.0033, 0.9001], ["Al", 0.6825, 0.9716, 0.6872], ["O", 0.6522, 0.1225, 0.5916], ["O", 0.6392, 0.6973, 0.7813], ["Al", 0.5514, 0.919, 0.5242], ["N", 0.3544, 0.8777, 0.4123], ["Ca", 0.9508, 0.6457, 0.5966], ["Al", 0.2471, 0.3433, 0.6057], ["Al", 0.5511, 0.6397, 0.4848], ["O", 0.9001, 0.1209, 0.6158], ["O", 0.45, 0.0556, 0.4511], ["O", 0.0069, 0.5511, 0.4444], ["O", 0.3316, 0.6945, 0.9095], ["O", 0.5204, 0.9691, 0.6832], ["Ca", 0.0107, 0.7686, 0.448], ["Ca", 0.9423, 0.7534, 0.831], ["Ca", 0.2135, 0.2862, 0.9324], ["O", 0.2122, 0.7183, 0.4454], ["O", 0.2884, 0.9038, 0.6743], ["N", 0.1294, 0.7943, 0.6056], ["O", 0.3711, 0.4143, 0.5741], ["Al", 0.4887, 0.6523, 0.7688], ["O", 0.7299, 0.3411, 0.6212], ["O", 0.0382, 0.8721, 0.6887], ["O", 0.4113, 0.6726, 0.8142], ["Al", 0.155, 0.3298, 0.6992], ["O", 0.9106, 0.2718, 0.9671], ["Al", 0.6726, 0.311, 0.8499], ["Al", 0.0576, 0.9834, 0.5097], ["Al", 0.096, 0.3784, 0.8484], ["Ca", 0.5831, 0.4504, 0.9275], ["Ca", 0.2099, 0.5274, 0.4673], ["Ca", 0.3788, 0.8786, 0.8075], ["Ca", 0.8107, 0.9508, 0.5847], ["Al", 0.6262, 0.4023, 0.7634], ["O", 0.0486, 0.2701, 0.8118], ["Ca", 0.6102, 0.082, 0.9093], ["O", 0.8029, 0.2642, 0.5333], ["N", 0.1089, 0.132, 0.9725], ["O", 0.8718, 0.3821, 0.4163], ["O", 0.0112, 0.5086, 0.8277], ["Al", 0.6793, 0.7277, 0.6396], ["O", 0.5086, 0.7963, 0.4926], ["Ca", 0.5434, 0.2247, 0.4643]]}, "definitions": "The barrier for holes is the channel's valence edge less the insulator's, and that for electrons is the insulator's conduction edge less the channel's. By our own rule, the glass's valence edge passes over one filled level for every 20 anions, which in oxides usually puts it 0.2 to 0.7 eV under the highest, and with nitrogen can put it further. Its conduction edge passes over up to as many empty levels that are spread over fewer than ten atoms.", "run_times": ["r²SCAN and HSE06 on the channel's crystal in our DFT code (8 atoms): 120 s on 16 vCPUs (Intel Xeon).", "melt, quench and vibrations of the glass with PET-MAD, 6 runs (124 atoms): 1,852 to 2,808 s each on 4 vCPUs (AMD EPYC).", "r²SCAN relaxation of the glass in our DFT code, 6 runs (124 atoms): 106 to 461 s each on 16 vCPUs (AMD EPYC, Intel Xeon).", "levels of the glass in our DFT code, once with HSE06 and twice with dielectric-dependent PBE0, 6 runs (124 atoms): 264 to 520 s each on 16 vCPUs (AMD EPYC).", "melt and quench of the insulator on the channel with PET-MAD, 10 runs (239 atoms): 692 to 1,251 s each on 16 vCPUs (AMD EPYC, Intel Xeon).", "r²SCAN relaxation of the stack in our DFT code, 10 runs (239 atoms): 143 to 732 s each on 16 vCPUs (AMD EPYC, Intel Xeon)."]}